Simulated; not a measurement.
{"formula": "CaMgZnF6", "space_group": "P-31c", "property": "vacancy", "of": {"defect": "Mg vacancy", "charge": 0}, "method": {"name": "r²SCAN supercell, relaxed in a fixed cell", "program": "dft", "known_error": "In 25 pure metals the vacancy's energy was 0.3 eV from the measured one on average and up to 1.1 eV off, and five vacancies other than O's in compounds with a gap were 0.2 to 1.1 eV too low; no alloy or metallic compound was checked, and of magnetic compounds only two oxides, whose O vacancies were 0.3 and 0.9 eV too high."}, "notes": ["It is in a supercell of 72 atoms that repeats every 10.4 Å.", "In the compound the chemical potential of Mg is at most its element's, and wherever it is lower, the vacancy costs less by as much.", "Only the neutral defect was calculated, though in a crystal with a gap a charged one may cost less.", "The remaining notes are on the crystal's structure and ground state.", "The gap of a halide in r²SCAN is typically 25 to 35% too narrow, by our tests."], "caution": "Some of these results are doubtful; see the notes after them.", "structure": {"cell": {"a": 5.21, "c": 9.728}, "sites": [["Ca", "2b", 0, 0, 0], ["Mg", "2c", "1/3", "2/3", 0.25], ["Zn", "2d", "2/3", "1/3", 0.25], ["F", "12i", 0.0066, 0.3568, 0.1385]], "relaxed_in": "r²SCAN", "starting_structure": "a calculated one from the Alexandria database"}, "values": {"formation_energy_with_its_atom_put_in_its_element_eV": 12.66, "the_same_with_no_atom_moved_eV": 13.69, "element_as": "hcp Mg (space group P6_3/mmc)", "change_of_net_moment_muB": 2.0}, "ground_state": {"method": "r²SCAN", "program": "dft", "energy_above_hull_meV_per_atom": 21, "magnetic_order": "none"}, "notes_on_the_results": {"notes": ["Relaxing moves the nearest atoms: 6 F by 0.20 Å outwards.", "The crystal's gap in r²SCAN is 6.35 eV, and the vacancy leaves 2.0 empty states about 0.1 eV above the valence band.", "Many real oxides, nitrides and halides trap a hole on one or two anions beside a cation's vacancy, and a functional without exact exchange tends to spread it. So such a vacancy's empty levels may lie much deeper in the gap, and nothing here shows that it is a shallow acceptor.", "A learned potential (PET-OMat) gave DFT its first guess, and found no other low minimum by pushing the atoms around this vacancy. Four further starting structures for DFT had a new bond between two of the vacancy's anions. Those gave no clearly lower form."]}, "run_times": {"this_property": ["The learned potential PET-OMat, relaxations of a supercell with a vacancy (71 atoms, 1 defect position): 40 s on 16 vCPUs (AMD EPYC).", "r²SCAN relaxation in a fixed cell, 11 runs (6 k-points): from 17 s (72 atoms, 5 steps) to 68 s (71 atoms, 11 steps) on 16 vCPUs, summing to 8.2 min.", "r²SCAN single point, 22 runs (71 atoms, spin-polarised): from 27 s (6 k-points) to 76 s (3×3×3 k-mesh) on 16 vCPUs, summing to 14 min.", "r²SCAN single point, 2 runs (18 atoms): 9 s (24 k-points) and 22 s (108 k-points) on 4 vCPUs (Intel Xeon).", "Together these used 6.1 vCPU-hours.", "Its runs, timed or not, include those on the perfect crystal, but not any shared ones behind its element's energy."]}}